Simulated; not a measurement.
{"formula": "CePtAl4Ge2", "space_group": "R-3m", "property": "a calculation that gave no result", "of": {"calculation": "a calculation of field gradients", "settings": {"element": "Pt", "spin_orbit": false}}, "method": {"name": "a calculation of field gradients, for the crystal as relaxed in r²SCAN", "program": "dft"}, "notes": ["The remaining notes are on the crystal's structure and ground state.", "r²SCAN leaves the 4f electron of trivalent Ce at the Fermi level, which can make an insulator a metal. A partly filled 4f shell has several states in r²SCAN, and a calculation can end in one that is up to 0.1 eV per atom above the lowest.", "r²SCAN can give a metal moments that are too large, or that the real one lacks, and can choose the wrong order."], "caution": "The crystal's structure or ground state is in some doubt; see the notes after the results.", "structure": {"cell": {"a": 4.187, "c": 31.951}, "sites": [["Ce", "3a", 0, 0, 0], ["Pt", "3b", 0, 0, 0.5], ["Al", "6c", 0, 0, 0.1904], ["Al", "6c", 0, 0, 0.4211], ["Ge", "6c", 0, 0, 0.2749]], "relaxed_in": "r²SCAN", "starting_structure": "a calculated one from the Open Quantum Materials Database"}, "ground_state": {"method": "r²SCAN", "program": "dft", "energy_above_hull_meV_per_atom": 0, "magnetic_order": "antiferromagnetic", "kind_of_order_is_decided_in_this_method": false}, "notes_on_the_results": {"notes": ["It was stopped before it finished.", "The remaining notes are on the crystal's structure and ground state.", "The magnetic order is undecided, since the lowest states are too close to rank with confidence."]}, "run_times": {"this_calculation": ["r²SCAN single point with electric field gradients, with its SCF unconverged, 2 runs (32 atoms, 144 k-points, spin-polarised, 800 eV cutoff): 37 to 77 min each on 32 vCPUs (AMD EPYC).", "r²SCAN single point with electric field gradients, with its SCF unconverged (32 atoms, 90 k-points, spin-polarised, 800 eV cutoff): 63 min on 16 vCPUs (AMD EPYC).", "r²SCAN single point with electric field gradients, out of memory (32 atoms, 144 k-points, spin-polarised, 800 eV cutoff): 4 s on 32 vCPUs (AMD EPYC).", "Together these used 78 vCPU-hours."]}}